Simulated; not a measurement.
{"material": "amorphous Al₅₇Si₄₃ oxide", "family": "amorphous high-κ oxides", "design": {"base": "Al", "second": "Si", "second_percent": 43, "third": null, "third_percent": 0, "fourth": null, "fourth_percent": 0, "nitrogen": 0}, "nominal_atomic_percent": {"Al": 20.99, "O": 63.17, "Si": 15.84}, "method": "The learned potential PET-MAD-S 1.6 cooled 6 melts of about 101 atoms (starting temperature 3700 to 4400 K) at 82 to 97 K/ps, with its pressure corrected to DFT's, to 45% of their starting temperature, and then to 300 K in a few ps. r²SCAN+rVV10 then relaxed each glass's atoms and volume at 0 K. Springs kept the hot anions from pairing. So fast a quench leaves more disorder than a real glass has, and the composition may really crystallise or unmix. VASP then calculated the cells in r²SCAN+rVV10 at one k-point, without spin. A cell counts as relaxed if no force is over 0.15 eV/Å. A learned potential proposes how the ions follow a strain or a field, and directions in which it slides are pinned. That can leave one cell's modulus a fifth too high. The moduli are Voigt's averages, an upper bound. Neighbours are counted within 1.32 times the cation's usual distance to its three nearest anions, and their means are over the cations. The mean bond length averages each kind of bond's median. The formation energy is from the elements' crystals and molecules, whose runs had their own cutoff and k-meshes, with no correction. The electrons' responses are plain r²SCAN's. The spectrum is of independent electrons on a finer mesh, with the empty bands raised by HSE06's shift. Tauc's line is fitted where α is 30,000 to 200,000 per cm, and no gap is given where it ends well below the cells' lowest transitions. The index is at 633 nm, from ε∞ in a finite field, with that spectrum's dispersion.", "check_against_measurements": {"summary": "Against measurements on dense films and bulk glasses of oxides and oxynitrides, this method's mean error, and its root-mean-square error in a change, were: density 1% low and 5% (45 cases); Young's modulus 18% low and 21% (29 cases); index 1% high and 3% (34 cases); dielectric constant κ 3% low and 37% (76 cases); Tauc gap 13% low and 23% (31 cases, and 1 with no value). Over amorphous materials of all sorts, they were 1% high and 2% for 50 bond lengths, and 1% high and 13% for 53 coordination numbers. No formation energy or thermal conductivity was compared.", "properties": {"density": {"bar": "met", "least_change_taken_as_resolved": "12%"}, "Young's modulus": {"bar": "missed, with an error in a change of 21% (23% among films), against a bar of 11% and 64% for predicting no change", "least_change_taken_as_resolved": "26%"}, "refractive index": {"bar": "missed, with an error in a change of 4.1% among films, against a bar of 3.5% and 19% for predicting no change", "least_change_taken_as_resolved": "7%"}, "dielectric constant κ": {"bar": "missed, with an error in a change of 37% (45% among films), against a bar of 15% and 90% for predicting no change", "least_change_taken_as_resolved": "57%"}, "Tauc gap": {"bar": "missed, with an error in a change of 23%, against a bar of 9% and 39% for predicting no change", "least_change_taken_as_resolved": "26%"}, "mean bond length": {"bar": "missed, with an error in a change of 2.7% among films, against a bar of 2% and 22% for predicting no change", "least_change_taken_as_resolved": "4%"}, "mean coordination number": {"bar": "missed, with an error in a change of 13% (15% among films), against a bar of 10% and 69% for predicting no change", "least_change_taken_as_resolved": "17%"}}}, "density_g_per_cm3": {"mean": 2.696, "standard_error": 0.027, "cells": 6}, "youngs_modulus_gpa": {"mean": 101.945, "standard_error": 4.44, "cells": 6}, "refractive_index": {"mean": 1.583, "standard_error": 0.004, "cells": 4}, "static_dielectric_constant": {"mean": 6.125, "standard_error": 0.205, "cells": 4}, "tauc_gap_ev": {"mean": 6.277, "standard_error": 0.087, "cells": 4}, "mean_coordination": {"mean": 4.21, "standard_error": 0.034, "cells": 6}, "mean_bond_length_angstrom": {"mean": 1.723, "standard_error": 0.003, "cells": 6}, "formation_energy_ev_per_atom": {"mean": -3.068, "standard_error": 0.005, "cells": 6}, "reuss_lower_bound_on_youngs_modulus_gpa": 90.902, "neighbours": {"Al": {"O": {"number": 4.359, "median_distance_angstrom": 1.795}}, "O": {"Al": {"number": 1.453, "median_distance_angstrom": 1.795}, "Si": {"number": 1.003, "median_distance_angstrom": 1.619}}, "Si": {"O": {"number": 4.01, "median_distance_angstrom": 1.619}}}, "spectrum": {"note": "Near and below the gap it includes the defect states that so fast a quench leaves.", "photon_energy_ev": [5.3, 5.8, 6.3, 6.8, 7.3, 7.8, 8.3, 8.8, 9.3], "epsilon_2": [0.0, 0.005, 0.027, 0.076, 0.17, 0.309, 0.508, 0.714, 0.89]}, "notes_on_the_results": {"remarks": ["HSE06's highest filled and lowest empty levels at Γ, which may be a defect's, lie 5.48, 5.64, 5.80, 5.82 eV apart in the cells. It puts the six levels on each side of the gap 1.16 eV further apart, on average, than r²SCAN does.", "Tauc's line is fitted to the cells' mean r²SCAN spectrum of independent electrons, raised by that much, where α is 30,000 to 200,000 cm⁻¹. α first reaches 10,000 cm⁻¹ at 6.65 eV and 100,000 cm⁻¹ at 8.10 eV.", "The cells' own indices are 1.589, 1.577, 1.592, 1.575, and those cells' mean density is 2.727 g/cm³."]}, "run_times": ["melt and quench on the learned potential PET-MAD-S 1.6, 3 runs (103 atoms): 3,483 to 9,399 s each on 4 vCPUs (AMD EPYC, Intel Xeon).", "r²SCAN+rVV10 relaxation in VASP, 6 runs (98 to 103 atoms): 184 to 324 s each on 16 vCPUs (AMD EPYC, Intel Xeon).", "r²SCAN response to a field in VASP, 4 runs (98 to 103 atoms): 672 to 930 s each on 16 vCPUs (AMD EPYC, Intel Xeon).", "r²SCAN+rVV10 force constants in VASP, 4 runs (98 to 103 atoms): 331 to 499 s each on 16 vCPUs (AMD EPYC, Intel Xeon).", "r²SCAN+rVV10 elastic constants in VASP, 6 runs (98 to 103 atoms): 525 to 809 s each on 16 vCPUs (AMD EPYC, Intel Xeon).", "HSE06 levels in VASP, 4 runs (98 to 103 atoms): 75 to 126 s each on 16 vCPUs (AMD EPYC, Intel Xeon).", "r²SCAN optical spectrum in VASP, 4 runs (98 to 103 atoms): 328 to 542 s each on 16 vCPUs (AMD EPYC, Intel Xeon).", "melt and quench on the learned potential PET-MAD-S 1.6 (with VASP's single points, to correct its pressure), 3 runs (98 to 103 atoms): 2,714 to 5,509 s each on 4 vCPUs (AMD EPYC, Intel Xeon)."]}